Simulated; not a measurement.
{"formula": "C9H14O5", "space_group": "P2_1", "property": "effective masses", "method": {"name": "r²SCAN+rVV10 without spin–orbit coupling or phonons, as the bare bands' conductivity masses, averaged over each edge's carriers at 300 K", "program": "The DFT code and BoltzTraP2 26.3.1"}, "notes": ["A carrier's mass is the harmonic mean over directions.", "The distance to the next band is the least at one k-point, among the states within 0.1 eV of the edge.", "A density-of-states mass gives the effective density of states at 300 K, and can lie under the conductivity mass where a band isn't parabolic.", "Values are capped at 50 mₑ. A heavier mass is only rough, and the interpolation's noise can make it far too light.", "Coordinates of k are in the reciprocal axes of the conventional cell.", "The remaining notes are on the crystal's structure and ground state.", "In a crystal of molecules, the gap in r²SCAN+rVV10 was typically 35 to 45% narrower than by G₀W₀ in our tests."], "values": {"electron_mass_mₑ": 21, "electron_masses_by_direction_mₑ": {"along b": 8.9, "along a": 36, "normal to the ab plane": "over 50"}, "electron_density_of_states_mass_mₑ": 16, "effective_density_of_conduction_states_at_300_K_per_cm3": 1.6e+21, "conduction_bottom_at": "near k = (0, 0.29, 0.5)", "distance_to_the_next_conduction_band_eV": 0.0, "hole_mass_mₑ": 3.7, "hole_masses_by_direction_mₑ": {"along b": 1.2, "at 3° from a": "over 50", "at 3° from the normal to the ab plane": "over 50"}, "hole_density_of_states_mass_mₑ": 12, "effective_density_of_valence_states_at_300_K_per_cm3": 1e+21, "valence_top_at": "zone-boundary point k = (0.5, 0.5, −0.5)", "distance_to_the_next_valence_band_eV": 0.0}, "structure": {"cell": {"a": 7.537, "b": 6.154, "c": 10.347, "beta": 102}, "sites": [["C", "2a", 0.0342, 0, 0.1296], ["C", "2a", 0.0904, 0.1963, 0.2157], ["C", "2a", 0.2221, 0.4593, 0.4689], ["C", "2a", 0.2392, 0.2219, 0.4338], ["C", "2a", 0.2833, 0.0751, 0.5526], ["C", "2a", 0.2919, 0.2577, 0.2263], ["C", "2a", 0.3443, 0.8895, 0.1457], ["C", "2a", 0.3828, 0.1315, 0.1311], ["C", "2a", 0.4154, 0.6762, 0.8431], ["H", "2a", 0.0006, 0.0447, 0.0255], ["H", "2a", 0.0003, 0.3321, 0.1772], ["H", "2a", 0.081, 0.4195, 0.8434], ["H", "2a", 0.119, 0.4789, 0.5279], ["H", "2a", 0.1844, 0.5598, 0.3803], ["H", "2a", 0.1765, 0.0861, 0.6091], ["H", "2a", 0.295, 0.9076, 0.5214], ["H", "2a", 0.3092, 0.431, 0.209], ["H", "2a", 0.3519, 0.5171, 0.5258], ["H", "2a", 0.3544, 0.5917, 0.9157], ["H", "2a", 0.3496, 0.6222, 0.7445], ["H", "2a", 0.3826, 0.2085, 0.9458], ["H", "2a", 0.4107, 0.1249, 0.6163], ["H", "2a", 0.394, 0.8508, 0.8504], ["O", "2a", 0.0772, 0.1461, 0.3476], ["O", "2a", 0.1743, 0.8333, 0.1474], ["O", "2a", 0.2927, 0.1931, 0.001], ["O", "2a", 0.3747, 0.1953, 0.3569], ["O", "2a", 0.4577, 0.7465, 0.1542]], "relaxed_in": "r²SCAN+rVV10", "starting_structure": "a measured one from the Crystallography Open Database"}, "ground_state": {"method": "r²SCAN+rVV10", "program": "dft", "energy_above_hull_meV_per_atom": 191, "magnetic_order": "none"}, "notes_on_the_results": {"notes": ["Electrons, whose edge lies at a point near k = (0, 0.29, 0.5): 8.90 mₑ along b, 35.9 along a and 260 normal to the ab plane, with a harmonic mean of 20.8. Their density-of-states mass, with all bands and valleys, is 15.9 mₑ. At the edge's own wavevector, the next band lies 0.15 eV higher. Among the states within 0.1 eV of the edge, that vertical distance falls to zero.", "Holes, whose edge lies at the zone-boundary point k = (0.5, 0.5, −0.5): 1.25 mₑ along b, 65 at 3° from a and over 380 at 3° from the normal to the ab plane, with a harmonic mean of 3.66. Their density-of-states mass, with all bands and valleys, is 11.9 mₑ. Two bands meet at the edge, to within 5 meV.", "The remaining notes are on the crystal's structure and ground state.", "Its volume ends 5% smaller than in the measured structure from which it began. The calculation leaves out thermal and zero-point expansion."], "on_the_method": {"known_error": "We have no test on crystals of molecules or on bands as narrow as its electrons' and holes', whose masses depend strongly on the functional, and whose real carriers often hop as small polarons."}}, "run_times": {"this_property": ["r²SCAN+rVV10 single point with band energies, 7 runs (56 atoms, 24 k-points): from 10 s (bands at 2 k-points) to 68 s (bands at 320 k-points) on 16 vCPUs, summing to 5.2 min.", "BoltzTraP2, band interpolation and Boltzmann transport (56 atoms, 6 bands, 759 irreducible k-points): 27 s on 4 vCPUs (Intel Xeon).", "Together these used 85 vCPU-minutes."]}}